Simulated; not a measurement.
{"formula": "CsLaMnTe3", "space_group": "Cmcm", "property": "effective masses", "method": {"name": "r²SCAN+rVV10 without spin–orbit coupling or phonons, as the bare bands' conductivity masses, averaged over each edge's carriers at 300 K", "program": "The DFT code and BoltzTraP2 26.3.1", "known_error": "We have no test on magnets, whose masses depend strongly on the functional."}, "notes": ["A carrier's mass is the harmonic mean over directions.", "The distance to the next band is the least at one k-point, among the states within 0.1 eV of the edge.", "The masses are averaged over magnetic domains.", "Spin–orbit coupling on its heavy atoms can change the masses markedly.", "The moments are held in their order, which a real crystal may have lost at 300 K. Another order, even of nearly the same energy, can halve or double a heavy mass.", "The remaining notes are on the crystal's structure and ground state.", "Without a U, the gap in r²SCAN+rVV10 of a compound with moments on an open d shell can be several times too narrow.", "With spin–orbit coupling a gap in r²SCAN+rVV10 is usually too narrow, so it needn't be nearer the real one than the gap without.", "r²SCAN+rVV10 can choose the wrong magnetic order, or give one to a crystal that really has none."], "caution": "Some of these results are doubtful; see the notes after them.", "values": {"electron_mass_mₑ": 3.0, "electron_masses_by_direction_mₑ": {"along c": 1.9, "along a": 2.5, "along b": 12}, "electron_density_of_states_mass_mₑ": 3.2, "effective_density_of_conduction_states_at_300_K_per_cm3": 1.4e+20, "distance_to_the_next_conduction_band_of_its_spin_eV": 0.0, "hole_mass_mₑ": 2.7, "hole_masses_by_direction_mₑ": {"along a": 2.0, "along b": 2.9, "along c": 3.9}, "hole_density_of_states_mass_mₑ": 5.1, "effective_density_of_valence_states_at_300_K_per_cm3": 2.9e+20, "distance_to_the_next_valence_band_of_its_spin_eV": 0.0}, "structure": {"cell": {"a": 4.607, "b": 16.521, "c": 12.246}, "sites": [["Cs", "4c", 0, 0.2582, 0.25], ["La", "4a", 0, 0, 0], ["Mn", "4c", 0, 0.5402, 0.25], ["Te", "4c", 0, 0.943, 0.25], ["Te", "8f", 0, 0.3718, 0.5636]], "relaxed_in": "r²SCAN+rVV10", "starting_structure": "a calculated one from the Open Quantum Materials Database"}, "ground_state": {"method": "r²SCAN+rVV10", "program": "dft", "energy_above_hull_meV_per_atom": 11, "magnetic_order": "antiferromagnetic"}, "notes_on_the_results": {"notes": ["The magnetic cell is twice as large as the crystal's primitive cell. That folds the bands, so the next band can be the same one, brought from another wavevector.", "A check of the slopes at some points suggests that the interpolation makes the holes about 9% too heavy.", "The remaining notes are on the crystal's structure and ground state.", "The ground state's band edges weren't searched for again with spin–orbit coupling, so its gap with that may be too wide."]}, "run_times": {"this_property": ["r²SCAN+rVV10 single point with band energies, 7 runs (24 atoms, 48 k-points, spin-polarised): from 35 s (bands at 2 k-points) to 10 min (bands at 320 k-points) on 16 vCPUs (Intel Xeon), summing to 42 min.", "BoltzTraP2, band interpolation and Boltzmann transport (24 atoms, 28 bands, 657 irreducible k-points): 16 s on 4 vCPUs (Intel Xeon).", "Together these used 11 vCPU-hours."]}}